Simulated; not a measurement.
{"step": "SiClF3* → SiF3* + Cl*", "face": "tetragonal WSi₂(112)", "about": "Part of a network of reactions for the thermal atomic layer deposition of WSi2 on itself. The slab was cut from the crystal at rev-vdW-DF2's lattice (a = 3.226, c = 7.858 Å), and is 8.4 Å thick, with its lowest 57% of atoms held and Si outermost. In rev-vdW-DF2 it had the lowest surface energy of 19 endings of 9 low-index faces that aren't polar, each in its smallest cell, at chemical potentials midway between those of the film's equilibria with its two neighbouring solids. In rev-vdW-DF2's tests of this slab with Cl, CO and an adatom, a finer k-mesh than the energies' moved an energy of adsorption by up to 0.005 eV (0.3%), a wider cell (where the site was the same) by 0.04 eV (2.4%), and more held layers by 0.09 eV (5.5%), where the percentages are of those energies' mean size. Its outer atoms shift off their symmetric places, in patterns that lie within 0.02 eV a cell of one another. The film is taken to be this form of the crystal, though it may grow in another, or be amorphous.", "method": "Plane-wave PAW DFT in our DFT code. rev-vdW-DF2 made the structures and vibrations, from starts that learned potentials proposed, and r²SCAN+rVV10, optB88-vdW and RPBE are single points on those structures. optB88-vdW is close kin to rev-vdW-DF2, so their agreement shows little, and RPBE has no dispersion, so it binds large fragments too weakly. A star marks what is adsorbed. Each fragment is alone in its cell on a clean face, where a film that grows is crowded and rough. Energies are electronic, with no zero-point energy unless they say so. The slab is W24Si60, with its lowest 48 atoms held, in a cell of 1.24 nm² by 27.5 Å, with a dipole correction. Its k-mesh is 2×2 shifted for structures and 3×3 for energies, which are extrapolated from a Gaussian smearing of 0.2 eV. Each energy had a search for lower electronic states. rev-vdW-DF2's also tested for a magnet, and the other methods have spin only where it found one. Wavenumbers are with the slab held still, so by the reduced mass the stretch of a bond to one of its atoms is too low, by up to about half where that atom is much the lighter. Reactants and products are each at their lowest found, and apart, from runs that aren't among those timed here. For a metal complex that any cycle doses, a whole silane, H2, O2, O3 and N2O, that is only among the forms in which it lands from the gas. Free molecules and solids were relaxed in rev-vdW-DF2 too, in cells and meshes of their own, and each method has one cutoff for them and the slab. Atoms count as bonded within 1.22 times the sum of their covalent radii plus 0.1 Å, and hollows of different stacking aren't told apart.", "search": "The learned potential PET-MAD began 18 scans and 40 guesses with the bonds half made, and refined the lowest, which it also tried at 24 other places. Another learned potential climbed from 32 copies of the lowest tops. DFT tried 3 of the lowest paths, and a lower one may exist. Moves between sites and conformers are taken to be faster than the step. One calculator jumped between all these structures, which is the likely cause of any warning on its trajectory's energy.", "known_errors": ["Against 15 barriers of small molecules on Ru, Rh, Ir and NiAl, derived from measurements (three are those of functionals that match molecular beams, one of them RPBE), the mean absolute error was 0.41 eV (46% of the mean size) in rev-vdW-DF2, 0.50 (55%) in r²SCAN+rVV10, 0.35 (39%) in optB88-vdW and 0.16 (18%) in RPBE. On average rev-vdW-DF2 put the 7 from the gas 0.56 eV (77%) too low, the 5 splittings on the surface 0.29 eV (31%) too low and the 3 recombinations 0.28 eV (22%) too high. In rev-vdW-DF2, 29 differences between them of over 0.2 eV (0.87 on average) were 58% off, and 86% had the right sign. So rev-vdW-DF2 missed our pass mark (0.2 eV and 25%, with differences under 50% off and 85% right in sign). RPBE met it. Trends between faces are barely tested. No measured case had a halogen, a precursor or a large ligand, or was on Mo or a silicide.", "A random 162 steps were searched again on PET-MAD alone, about three times as hard and from another seed. In rev-vdW-DF2 its top was over 0.1 eV lower (about 14% of a typical barrier) in 24, and that much higher in 11. Only 10 of the lower ones were converged saddles that lead to the products, and those were at most 0.5 eV lower.", "As a test of the program alone, VASP made r²SCAN+rVV10 single points on the same structures for 1099 steps of smaller fragments without spin. Its barriers differed from our DFT code's by a mean 0.004 eV (0.6% of their mean size), and by at most 0.03."], "outcome": "The top is a saddle that was converged on DFT's forces, with a negative curvature along its mode. DFT relaxations from its two sides gave the structures before and after it. Those could stop at 0.05 eV/Å, so either may be a shelf and no true minimum.", "top_above_the_reactants_eV": {"rev-vdW-DF2": 0.5, "r²SCAN+rVV10": 0.59, "optB88-vdW": 0.5, "RPBE": 0.69, "range": "0.19 eV, 33% of their mean size (0.09 eV without RPBE)"}, "top_above_the_free_molecule_eV": {"rev-vdW-DF2": 0.22, "r²SCAN+rVV10": 0.28, "optB88-vdW": 0.14, "RPBE": 0.82, "range": "0.68 eV, 186% of their mean size (0.14 eV without RPBE)", "signs": "agree"}, "reaction_energy_eV": {"rev-vdW-DF2": -1.28, "r²SCAN+rVV10": -1.36, "optB88-vdW": -1.27, "RPBE": -1.23, "range": "0.13 eV, 10% of their mean size (0.09 eV without RPBE)", "signs": "agree"}, "rates": {"about": "By transition-state theory, at kT/h over the highest in free energy of the top and the two sides, with no tunnelling, diffusion or count of equivalent paths. Where two fragments meet, a constant is per site, and is to be multiplied by both coverages. The adsorbate's atoms vibrate harmonically on a rigid slab, with imaginary modes and those under 50 cm⁻¹ raised to that, which understates the entropy of what is loosely bound.", "°C": [200, 300, 400], "forward": {"rev-vdW-DF2_zero_point_change_to_the_top_eV": -0.03, "rev-vdW-DF2_prefactor_over_the_top_at_300_°C_per_s": "6.3e+11", "log10_rate_constant_per_s": {"rev-vdW-DF2": [6.8, 7.7, 8.3], "r²SCAN+rVV10": [5.8, 6.9, 7.6], "optB88-vdW": [6.8, 7.7, 8.3], "RPBE": [4.7, 6.0, 6.9], "range": [2.1, 1.7, 1.4], "range_without_RPBE": [1.0, 0.8, 0.7]}}, "backward": {"rev-vdW-DF2_zero_point_change_to_the_top_eV": -0.01, "rev-vdW-DF2_prefactor_over_the_top_at_300_°C_per_s": "1.5e+12", "log10_rate_constant_per_s": {"rev-vdW-DF2": [-6.6, -3.3, -1.0], "r²SCAN+rVV10": [-8.5, -4.9, -2.3], "optB88-vdW": [-6.6, -3.3, -1.0], "RPBE": [-8.2, -4.6, -2.1], "range": [1.9, 1.6, 1.3], "range_without_RPBE": [1.9, 1.6, 1.3]}}, "from_the_gas": {"about": "Of an ideal gas that is trapped at every collision, and then either leaves or takes this step, on 15 sites a nm².", "collisions_per_site_and_s_at_10_Pa": [7400.0, 6700.0, 6200.0], "log10_chance_per_collision": {"rev-vdW-DF2": [-6.5, -5.9, -5.5], "r²SCAN+rVV10": [-7.1, -6.4, -5.9], "optB88-vdW": [-5.6, -5.2, -4.8], "RPBE": [-12.8, -11.1, -9.9], "range": [7.2, 5.9, 5.1], "range_without_RPBE": [1.5, 1.2, 1.1]}}}, "in_rev-vdW-DF2": {"apart": {"SiClF3*": "no bond to the slab", "Cl*": "Cl to 1 Si", "SiF3*": "Si to 1 Si"}, "along_the_path": {"before": {"eV_against_the_top_on_the_structures_mesh": -0.51, "parting_Si2–Cl5_Å": 2.02, "bonded": "no bond to the slab"}, "top": {"eV_against_the_top_on_the_structures_mesh": 0.0, "parting_Si2–Cl5_Å": 2.23, "bonded": "Si to 1 Si"}, "after": {"eV_against_the_top_on_the_structures_mesh": -0.9, "parting_Si2–Cl5_Å": 3.59, "bonded": "Si to 1 Si; Cl to 1 Si"}}, "at_the_top": {"bonds_to_the_slab_Å": {"Si2–Si(s)": [2.52]}, "own_bonds_Å": {"F1–Si2": 1.64, "Si2–F3": 1.61, "Si2–F4": 1.61, "Si2–Cl5": 2.23}, "bader_charge_e": -0.4, "bader_charges_e": {"F1": -0.86, "Si2": 2.83, "F3": -0.86, "F4": -0.84, "Cl5": -0.68}, "work_function_eV": {"clean": 4.63, "with_it": 5.76}, "largest_move_of_a_slab_atom_Å": 0.13, "wavenumbers_cm-1": "69i 21 24 36 82 125 186 198 275 300 359 424 719 813 855", "structure_Å": "F1 0.00 0.00 2.57; Si2 1.24 -1.07 2.64; F3 2.68 -0.35 2.57; F4 1.11 -1.31 4.23; Cl5 1.48 -3.27 2.39; Si(s) 1.02 -1.03 0.13"}}, "notes": ["SiClF3* is taken as it lands from the gas, with no full bond from its Si to the slab. A form with one may be much lower, and may be the one in which it lands on another face.", "In RPBE the reactant lies above the free molecule at this structure, so that method's rates here mean little."], "run_times": ["a search for a fragment's poses with the learned potential PET-MAD (89 atoms): 953 s on 16 vCPUs (AMD EPYC).", "a search for a step's saddles with the learned potential PET-MAD (89 atoms): 2,115 s on 16 vCPUs (AMD EPYC).", "rev-vdW-DF2 search for a saddle and its ends in our DFT code, with the learned potential PET-MAD choosing the steps, 2 runs (89 atoms): 617 to 1,070 s each on 16 vCPUs (AMD EPYC).", "rev-vdW-DF2 relaxation of a slab in our DFT code (84 atoms): 26 s on 16 vCPUs (AMD EPYC).", "rev-vdW-DF2 single point on a slab in our DFT code, with a search for lower electronic states, 3 runs (84 to 89 atoms): 15 to 298 s each on 16 vCPUs (AMD EPYC).", "r²SCAN+rVV10 single point on a slab in our DFT code, with a search for lower electronic states, 2 runs (84 to 89 atoms): 90 to 192 s each on 16 vCPUs (AMD EPYC).", "optB88-vdW single point on a slab in our DFT code, with a search for lower electronic states, 2 runs (84 to 89 atoms): 30 to 52 s each on 16 vCPUs (AMD EPYC).", "RPBE single point on a slab in our DFT code, with a search for lower electronic states, 2 runs (84 to 89 atoms): 39 to 46 s each on 16 vCPUs (AMD EPYC, Intel Xeon).", "searches for saddles and their ends with a learned potential, and not DFT (89 atoms): 16 s on one shared H100.", "rev-vdW-DF2 force constants of an adsorbate by finite differences in our DFT code (89 atoms): 657 s on 16 vCPUs (AMD EPYC)."]}